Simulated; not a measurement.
{"property": "capture of carriers at a defect's level", "host": "α-quartz SiO₂", "formula": "SiO2", "space_group": "P3_221", "defect": "C on a site of O next to an interstitial Cu", "symbol": "C_O–Cu_i", "level": "(-2/-3)", "method": "Every value is calculated by DFT, and not measured, in our plane-wave PAW DFT code. Each is under its method's name: the screened hybrid HSE06; DD-r²SCAN, which is r²SCAN with a share of 1/ε∞ = 0.417 of unscreened exact exchange; the middle-range hybrid HISS; or plain r²SCAN, whose gap is too narrow. The cell has 144 sites, on r²SCAN's lattice, with one mean-value k-point and smooth cutoffs centred on 510 eV (HSE06 and HISS) and 540 eV (DD-r²SCAN and r²SCAN). Each charge's start came from a search of many sites, shapes and spins in r²SCAN and HSE06, on an earlier build. HSE06 relaxed those starts. To find two states that a downhill path joins, one charge's structure is then given the other charge and relaxed. Each method relaxed both states at those spins, and followed each along the line through the minima, with closed shells kept unpolarised. Lower electronic states were searched for at both minima's structures, and not at the other points. The points take a looser SCF tolerance than the default, which moved a test's energy by under 0.2 meV. Where the carrier leaves its orbital on the defect, the difference of the two curves is extended as a straight line. Levels have Kumagai and Oba's correction (Phys. Rev. B 89, 195205), and count from that method's own band edges. The ions beyond the cell are added, as a second vibration that a point charge displaces, to the relaxation energies, Huang–Rhys factors, light, barriers and cross-sections. Cross-sections follow Alkauskas, Yan and Van de Walle (Phys. Rev. B 90, 075202), on each method's anharmonic curves. All take HSE06's electron–phonon coupling with the bands within 26 meV of the edge, uncorrected for the cell's charge, and a point charge's Sommerfeld factor at HSE06's harmonic mean mass. That analysis is by our own code. There is no spin–orbit coupling, dispersion term, vibrational entropy or narrowing of the gap by vibrations.", "lab_check": {"result": "This kind missed most of the marks that were set before it was compared with measurements. Only its levels passed. The figures are HSE06's, mostly for Si, Ge and GaN, and no gate oxide or silicon nitride was checked.", "levels": "Passed in HSE06 and DD-r²SCAN, and missed in the other two. 55 of 57 were found, and missed by 0.13 eV on average (10% of the gap), and by up to 0.67. DD-r²SCAN's missed by 0.13, HISS's by 0.18 and r²SCAN's by 0.28. Differences within a host missed by 0.14 eV, which is 90% of their mean size, though those over 0.2 eV had the right sign in 93% of pairs. The only three in oxides (Ga₂O₃ and ZnO) were all about 0.4 eV too shallow (34 to 71% of their depth). HSE06's gaps of GaN and AlN are 8% too narrow, and the other hybrids' 5 to 16% too wide. Oxides' gaps may be further off.", "relaxation_energies": "Missed. 20 were too large by 0.17 eV on average (53% of the measured mean), as an offset and not a factor, and the other hybrids' were larger still. In GaN about 0.07 eV of that comes from how the measured ones are defined. Changes within a host were good to 28%, and those over 0.1 eV had the right sign in 96% of pairs. Ten phonon energies were 37% too low, largely as they leave out the ions beyond the cell.", "light": "Missed. All 16 energies were too low, by 0.45 eV on average (17%; DD-r²SCAN's missed by 12% and HISS's by 11%) and by up to 1.3 in ZnO, though changes over 0.2 eV within a host all had the right sign. Ten widths in GaN were within 11% on average, but their order was unreliable.", "cross_sections": "Missed badly. 30 of 44 got a value. The 16 that release under three times their relaxation energy were off by a median factor of 10, and by up to 10⁵. The other 14 were off by a median factor of about 6,000, and by up to 10¹⁰ or more, nearly all too low, as were all 7 at attractive centres.", "barriers": "Missed. The cross-sections' own had a value for only 11, which missed by 0.02 eV on average, or as much as their size. Of the 16 classical barriers on the curves, 8 were under 0.1 eV, and the rest were 0.12 to 2.3 eV. So a high barrier or a small cross-section here doesn't show that the real capture is slow."}, "known_error": "A random sample, of 69 levels of 25 defects, was repeated in HSE06 in a cell about twice as large, at one k-point. In gaps over 2 eV the levels moved by 0.3% of the gap on average, the relaxation energies by 1.5% of their mean and the barriers by 5% of theirs. In narrower gaps those were 1.3%, 7% and 27%, the last mostly in a few cases. Cross-sections typically moved under twofold, but at worst by over 10⁵ (in Ge). By the later, fuller set of those repeats, about one in nine distances between the minima, and one in seven Huang–Rhys factors, moved by 10% or more. Searching 26 crossings in all coordinates changed their barriers by about 20% of their mean, and lowered 5 by over 0.1 eV. In a small cell, VASP's HSE06 repeated 172 sums of the two relaxation energies to 0.3% of their mean in the wider gaps, and to 0.5% in the narrower. In one more it ended in another electronic state, and was 55% higher. A barrier that rests on an extended curve is rough. Searching 61 defects again, with three times the random moves, found a lower state at 7 of their 183 stable charges (4%).", "definitions": "Q is the mass-weighted distance along the straight line from the higher charge's minimum (x = 0) to the lower's (x = 1). A charge's relaxation energy is its energy at the other's structure above its own minimum. Its phonon energy is from the cell's curvature along Q about that minimum, and its Huang–Rhys factor counts the phonons in its relaxation. A barrier on the curves is the least classical energy at which the two states meet, with the carrier at its band's edge. Tunnelling or a crossing off the line can make a real activation energy far lower, and a repulsive centre's field adds to it. Marcus's is (released − λ)²/4λ, for the mean relaxation energy λ, where the two are within twofold. A capture is inverted if it releases more than the final charge's relaxation energy. Light's energies are vertical ones, between the level and that band's edge. They're given where they lie in the gap and both charges keep the carrier on the defect, and don't show that it glows. A width is at half height, for a Gaussian. It takes one vibration along the line for all those in the cell, and so is narrower than they would give wherever soft and stiff ones both take part. A cross-section is for direct capture by many phonons alone, into one final structure, and is the coefficient over √(3kT/m), with the density-of-states mass. It leaves out capture through excited or hydrogen-like states, other vibrations, Auger capture and light, so a real one can be far larger. The carrier is taken to be in its band, though many oxides trap holes by themselves. A host's atom between the sites, with an empty site beside it, has sometimes just swung aside by about 1 Å, with its bonds whole. A small v is a vacancy.", "notes_with_values_in_HSE06_unless_they_name_another_method": ["Some of these results are doubtful; see the notes after them."], "band_gap_eV": {"HSE06": 7.82, "DD-r²SCAN": 10.58, "HISS": 8.97, "r²SCAN": 6.61}, "level_above_valence_band_eV": {"HSE06": 5.77, "DD-r²SCAN": 7.67, "HISS": 6.59, "r²SCAN": 4.95}, "distance_between_the_minima_u½Å": {"HSE06": 1.85, "DD-r²SCAN": 1.86, "HISS": 1.86, "r²SCAN": 1.83}, "longest_move_of_an_atom_Å": {"HSE06": 0.11, "DD-r²SCAN": 0.11, "HISS": 0.11, "r²SCAN": 0.1}, "part_of_each_relaxation_energy_from_ions_beyond_the_cell_eV": 0.33, "states": [{"charge": -2, "net_spin_μB": 1, "structure_in_HSE06": "One Si lies between the sites, with 4 O at 1.58 to 1.66 Å and 1 Cu at 2.59 Å. One Si lies between the sites, with 3 O at 1.57 to 1.63 Å and 1 C at 1.85 Å. One O lies between the sites, with 2 Si at 1.60 to 1.72 Å. One Cu lies 0.88 Å from a 2-fold site of O, with 1 O at 1.89 Å and 2 Si at 2.17 to 2.59 Å. One C lies 0.34 Å from a 2-fold site of O, with 3 Si at 1.81 to 1.85 Å. A 4-fold site of Si is empty, 1.08 Å from the Si, 4.51 Å from the Si and 2.67 Å from the O. A 4-fold site of Si is empty, 2.54 Å from the Si, 1.47 Å from the Si and 2.61 Å from the O. The two empty sites are 3.06 Å apart.", "relaxation_energy_eV": {"HSE06": 1.1, "DD-r²SCAN": 1.26, "HISS": 1.25, "r²SCAN": 0.84}, "phonon_energy_meV": {"HSE06": 45, "DD-r²SCAN": 46, "HISS": 46, "r²SCAN": 43}, "Huang_Rhys_factor": {"HSE06": 20.0, "DD-r²SCAN": 23.0, "HISS": 23.0, "r²SCAN": 15.0}}, {"charge": -3, "net_spin_μB": 0, "structure_in_HSE06": "One Si lies between the sites, with 4 O at 1.58 to 1.66 Å and 1 Cu at 2.59 Å. One Si lies between the sites, with 3 O at 1.60 to 1.66 Å and 1 C at 1.77 Å. One O lies between the sites, with 2 Si at 1.59 to 1.73 Å. One Cu lies 0.84 Å from a 2-fold site of O, with 1 O at 1.88 Å and 2 Si at 2.16 to 2.59 Å. One C lies 0.37 Å from a 2-fold site of O, with 3 Si at 1.74 to 1.77 Å. A 4-fold site of Si is empty, 1.05 Å from the Si, 4.60 Å from the Si and 2.63 Å from the O. A 4-fold site of Si is empty, 2.56 Å from the Si, 1.56 Å from the Si and 2.63 Å from the O. The two empty sites are 3.06 Å apart.", "relaxation_energy_eV": {"HSE06": 1.22, "DD-r²SCAN": 1.28, "HISS": 1.27, "r²SCAN": 1.17}, "phonon_energy_meV": {"HSE06": 48, "DD-r²SCAN": 49, "HISS": 49, "r²SCAN": 47}, "Huang_Rhys_factor": {"HSE06": 21.0, "DD-r²SCAN": 22.0, "HISS": 22.0, "r²SCAN": 21.0}}], "electron_capture": {"reaction": "C_O–Cu_i(-2) + e⁻ → C_O–Cu_i(-3)", "centre": "repulsive", "energy_released_eV": {"HSE06": 2.06, "DD-r²SCAN": 2.91, "HISS": 2.38, "r²SCAN": 1.66}, "barrier_on_the_curves_eV": {"r²SCAN": 0.05}, "Marcus's_barrier_eV": {"HSE06": 0.18, "DD-r²SCAN": 0.53, "HISS": 0.25, "r²SCAN": 0.11}, "emitted_light_eV": {"HSE06": 0.84, "DD-r²SCAN": 1.63, "HISS": 1.11, "r²SCAN": 0.49}, "its_width_at_0_K_eV": {"HSE06": 0.67, "DD-r²SCAN": 0.69, "HISS": 0.69}, "absorbed_light_that_frees_the_carrier_eV": {"HSE06": 3.15, "DD-r²SCAN": 4.17, "HISS": 3.64, "r²SCAN": 2.5}, "doubts_on_the_cross_section": "A point charge overstates the repulsion of so heavy or weakly screened a carrier.", "direct_multiphonon_cross_section_at_300_K_cm²": {"HSE06": "under 1e-24", "DD-r²SCAN": "under 1e-24", "HISS": "under 1e-24", "r²SCAN": 1.1e-24}, "in_HSE06": {"coupling_eV_per_u½Å": 0.0071, "coupling_taken_at": "C_O–Cu_i(-3)", "Sommerfeld_factor_at_300_K": 1.3e-08}}, "hole_capture": {"reaction": "C_O–Cu_i(-3) + h⁺ → C_O–Cu_i(-2)", "centre": "attractive", "energy_released_eV": {"HSE06": 5.77, "DD-r²SCAN": 7.67, "HISS": 6.59, "r²SCAN": 4.95}, "barrier_rests_on_an_extended_curve_in": "DD-r²SCAN and HISS", "barrier_on_the_curves_eV": {"HSE06": "not found, as the level stops moving", "DD-r²SCAN": "over 2.5", "HISS": "over 2.5", "r²SCAN": "not found, as the level stops moving"}, "Marcus's_barrier_eV": {"HSE06": "over 2.5", "DD-r²SCAN": "over 2.5", "HISS": "over 2.5", "r²SCAN": "over 2.5"}, "emitted_light_eV": {"HSE06": 4.67, "DD-r²SCAN": 6.41, "HISS": 5.34, "r²SCAN": 4.11}, "its_width_at_0_K_eV": {"HSE06": 0.56, "DD-r²SCAN": 0.69, "HISS": 0.68, "r²SCAN": 0.54}, "absorbed_light_that_frees_the_carrier_eV": {"HSE06": 6.98, "DD-r²SCAN": 8.95, "HISS": 7.86, "r²SCAN": 6.12}, "doubts_on_the_cross_section": "An attractive centre often captures much faster through its hydrogen-like states.", "direct_multiphonon_cross_section_at_300_K_cm²": {"DD-r²SCAN": "under 1e-24", "HISS": "under 1e-24"}, "in_HSE06": {"coupling_eV_per_u½Å": 0.0088, "coupling_taken_at": "C_O–Cu_i(-2)", "Sommerfeld_factor_at_300_K": 190.0}}, "agreement_between_methods": {"the_level_lies": {"in the gap's upper half": "HSE06, DD-r²SCAN, HISS and r²SCAN"}, "the_lower_barrier_on_the_curves_is": {"the electron's": "DD-r²SCAN and HISS"}, "the_electron's_capture_is": {"inverted": "HSE06, DD-r²SCAN, HISS and r²SCAN"}, "the_hole's_capture_is": {"inverted": "HSE06, DD-r²SCAN, HISS and r²SCAN"}, "range_of_λ_among_the_hybrids_as_percent_of_its_mean": 9}, "atoms_in_HSE06": {"orbital_that_takes_the_carrier": "By Löwdin's projections at x = 0.5 and one k-point, which can make like atoms differ, it has 72% on C1 (mostly p), and 0% on the half of the atoms that is furthest from the defect.", "bonds_and_near_distances_that_change_most_Å_from_-2_to_-3": ["Si2–C1 1.851 → 1.773", "Si5–C1 1.814 → 1.738", "Si4–C1 1.810 → 1.738", "Si5–O9 1.623 → 1.659", "O4–Si2 1.615 → 1.647", "Si3–O3 1.678 → 1.649"], "columns": "atom | place at x = 0, in Å from the defect's middle | move to x = 1, in Å | moments at x = 0 and 1, in μB | Bader charges likewise", "nearest_atoms": ["O1 | 1.93 0.26 -0.21 | 0.00 0.06 0.00 | 0.00 0.00 | -1.67 -1.67", "Cu1 | -1.00 2.15 2.02 | 0.01 0.04 0.03 | 0.00 0.00 | 0.21 0.20", "C1 | -1.15 -2.99 -2.49 | -0.06 -0.02 0.02 | 0.64 0.00 | -2.24 -2.90", "Si1 | 1.03 1.07 0.82 | -0.01 0.03 0.01 | 0.00 0.00 | 3.31 3.31", "Si2 | -0.73 -1.65 -1.29 | 0.01 -0.08 -0.06 | 0.06 0.00 | 3.26 3.24", "O2 | -0.51 0.71 0.90 | -0.01 0.04 0.03 | 0.00 0.00 | -1.54 -1.54", "O3 | 0.82 -1.43 -1.43 | 0.03 0.02 0.03 | 0.03 0.00 | -1.66 -1.68", "O4 | -1.12 -2.15 0.20 | 0.10 0.04 0.02 | 0.01 0.00 | -1.68 -1.69", "O5 | 1.29 2.64 0.45 | -0.01 0.04 0.04 | 0.00 0.00 | -1.69 -1.69", "O6 | -1.61 -0.34 -1.71 | 0.03 -0.01 0.00 | 0.00 0.00 | -1.67 -1.68", "O7 | 1.71 0.96 2.33 | 0.00 0.01 0.01 | 0.00 0.00 | -1.68 -1.68", "Si3 | 1.96 -0.26 -1.85 | -0.02 0.01 0.01 | 0.00 0.00 | 3.35 3.35", "Si4 | -0.58 -4.64 -2.03 | -0.05 0.05 -0.03 | 0.07 0.00 | 3.26 3.23", "Si5 | -2.11 -2.51 -3.95 | 0.03 -0.02 0.06 | 0.07 0.00 | 3.25 3.23", "Si6 | -0.69 3.88 3.30 | 0.00 0.02 0.04 | 0.00 0.00 | 2.29 2.29", "O8 | -1.61 -5.19 -0.90 | 0.03 -0.10 0.00 | 0.03 0.00 | -1.67 -1.68", "O9 | -1.15 -1.88 -5.09 | -0.04 -0.02 -0.05 | 0.02 0.00 | -1.68 -1.69"]}, "curves_in_HSE06": {"columns": "x | Q in u½Å | the cell's energy in eV above its own minimum, of C_O–Cu_i(-2) | of C_O–Cu_i(-3). Brackets mark a point that the curve leaves out, as one charge's electrons are changing their state there or before it, and a dash one that wasn't obtained.", "points": ["-1.86 | -3.44 | 2.589 | 6.365", "-1.35 | -2.49 | 1.390 | 4.460", "-0.87 | -1.61 | 0.591 | 2.919", "-0.41 | -0.76 | 0.135 | 1.714", "0.00 | 0.00 | 0.000 | 0.883", "0.25 | 0.46 | 0.051 | 0.504", "0.50 | 0.93 | 0.208 | 0.227", "0.75 | 1.39 | 0.469 | 0.058", "1.00 | 1.85 | 0.763 | 0.000", "1.39 | 2.58 | 1.190 | 0.145", "1.79 | 3.32 | (1.675) | 0.606", "2.20 | 4.07 | – | 1.405", "2.62 | 4.85 | – | 2.604"]}, "host_crystal": {"primitive_cell_Å": ["4.9192 0.0000 0.0000", "-2.4596 4.2602 0.0000", "0.0000 0.0000 5.4160"], "supercell_matrix": [[-2, 1, 0], [-2, -3, 0], [2, 1, 2]], "nearest_image_Å": 13, "means_over_directions_in_r²SCAN": {"optical_permittivity": 2.4, "static_permittivity": 4.5, "mean_longitudinal_optical_phonon_meV": 124}, "masses_of_one_band_and_valley_in_HSE06": {"electron": {"density_of_states": 0.49, "harmonic_mean": 0.49}, "hole": {"density_of_states": 4.2, "harmonic_mean": 3.0}}}, "notes_on_the_results": {"notes_with_values_in_HSE06_unless_they_name_another_method": ["This C_O–Cu_i(-2) lies 1.02 eV above the lowest that was found at that charge, and so is metastable. The level between the two charges' lowest states is at 6.79 eV from the valence band's edge.", "C_O–Cu_i(-2) is never the lowest charge (a negative U), by at least 0.67 eV: -1 and -3 are equal at 7.47 eV from the valence band's edge.", "In HSE06, DD-r²SCAN, HISS and r²SCAN the charge correction of C_O–Cu_i(-3) is large or fits poorly, so the level is less sure.", "In HSE06 and r²SCAN the level stops moving along the line before it reaches the valence band. An excited state, which an extended curve may follow, or other motions could still take it there, so this doesn't show that holes are captured slowly.", "In HSE06 and r²SCAN the carrier moves to other atoms on the way to the valence band, and the curves follow it. Its first orbital might still reach the band.", "A level that involves a strongly relaxed state can depend on the cell. "]}, "run_times": ["HSE06 relaxation and search for lower electronic states in our DFT code, 4 runs (145 atoms): 18 to 36 s each on one H100.", "HSE06 in our DFT code: both charges' relaxations, the points of both curves, and the searches for lower electronic states (145 atoms): 136 s on one H100.", "HSE06 relaxation of the perfect supercell, and band edges in the primitive cell, in our DFT code (144 atoms): 15 s on one H200.", "HSE06 electron–phonon couplings with the band edges in our DFT code (145 atoms): 116 s on one H100.", "DD-r²SCAN in our DFT code: both charges' relaxations, the points of both curves, and the searches for lower electronic states (145 atoms): 311 s on one H100.", "DD-r²SCAN relaxation of the perfect supercell, and band edges in the primitive cell, in our DFT code (144 atoms): 14 s on one H200.", "HISS in our DFT code: both charges' relaxations, the points of both curves, and the searches for lower electronic states (145 atoms): 164 s on one H100.", "HISS relaxation of the perfect supercell, and band edges in the primitive cell, in our DFT code (144 atoms): 24 s on one H200.", "r²SCAN in our DFT code: both charges' relaxations, the points of both curves, and the searches for lower electronic states (145 atoms): 716 s on 32 vCPUs (AMD EPYC 9755).", "r²SCAN relaxation of the perfect supercell, and band edges in the primitive cell, in our DFT code (144 atoms): 10 s on 32 vCPUs (AMD EPYC)."]}